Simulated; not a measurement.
{"material": "HfO2 with Sr on 6.25% of the cation sites and compensating vacancies on 3.12% of the O sites, with the dopants filling adjacent cation planes in turn, normal to the polar phase's b axis, stress-free", "wanted": "its permittivity, stiffness and piezoelectric constants", "series": ["HfO2 with 2 Sr on cation sites and 2 anion vacancies, in a cell of 32 formula units, stress-free: the dopants' arrangement changes"], "method": "Plane-wave PAW DFT in our DFT code, at 0 K, in a neutral periodic cell of 32 formula units, Hf30Sr2O62, with a smooth cutoff centred at 570 eV (510 in HSE06). Structures were searched with the learned potential PET-MAD, and relaxed on the forces of r²SCAN+rVV10. Vacancies and guest anions are on the lowest sites that a search of each stress-free phase found. The search for the tetragonal phase leans against forms in which Hf and Zr lose their eighth bond, so such a form can lie lower. The cell's edges are relaxed and its angles held, but for the monoclinic one. Values in r²SCAN, PBEsol, LDA and HSE06 are each relaxed again in that functional, on its own lattice. Gaps are between the last filled and the first empty level on four k-points that include Γ, after a search for lower electronic states. Optical permittivities and Born charges are by perturbation theory, on k-points that our DFT code refines. The ions' harmonic response, the stiffness and the Berry phases are by finite differences on the k-point (¼, ¼, ¼), and in HSE06 on those four points.", "definitions": "Permittivities are relative and at fixed strain, stiffnesses are at fixed field, and piezoelectric constants are the proper ones. All are those of one domain, with no part from moving walls, hopping defects or a change of phase. Axes 1, 2 and 3 are x, y and z, which lie along or near each cell's a, b and c. In the polar phase a is the long axis, and c points along the polarisation as counted from the fluorite structure. The tetragonal phase has a cell like the fluorite's, and its fourfold axis is that of its largest shift, which is usually a. d33f is along c, with the plane across it clamped. A mean is a third of the trace. The effective polar frequency is that at which one vibration with all the Born charges' strength would give the ions' part of the permittivity. The shifts are means along axis 3, for a field or a strain along it, and linearity is tested only there. Coordinations are Hoppe's effective ones.", "known_errors": ["Mean errors of r²SCAN+rVV10 against measurements at room temperature, with marks that were set beforehand: monoclinic and polar fluorites' static permittivity, 17% on 4 values (mark 25%); bulk yttria-stabilised zirconia's static permittivity, 21% on 4 values (mark 20%) and 44% on 1 change with doping, which misses; doped tetragonal and cubic films' static permittivity, 41% on 6 values (mark 25%), which misses; yttria-stabilised zirconia's optical permittivity, 9% on 1 value (mark 10%).", "For HfO2 and its alloys alone, the sizes were off by these amounts: static permittivity −31 to +145% (8 values).", "For ZrO2 and its alloys alone, the sizes were off by these amounts: static permittivity −11 to +27% (6 values); optical permittivity +9% (1 value).", "Laboratories differ by up to about half on these permittivities. Stiffnesses, piezoelectric constants, strained films and uncompensated vacancies weren't checked against measurements.", "Against denser k-meshes, in one or two doped cells, the semilocal permittivities, stiffnesses and e33 moved by 0.2% at most, and the shears' e by under 2%, but the one k-point splits tetragonal HfO2's two equal principal values by up to 6%.", "In 16 polar cells VASP, along our DFT code's patterns of shifts, differed on average by 2.9% in the ions' part of ε33, 3.7% in e33 and 0.6% in C33.", "In 3 doped hafnias, the standard deviation between two or three quasi-random arrangements was 0 to 2% in the monoclinic phase's mean static permittivity, 1 to 5% in the polar one's, 18 to 39% in the tetragonal one's and 7 to 43% in e33.", "In 5 doped zirconias, the standard deviation between two or three quasi-random arrangements was 0 to 1% in the monoclinic phase's mean static permittivity, 1 to 10% in the polar one's, 2 to 7% in the tetragonal one's and 3 to 32% in e33."], "doubts": ["Some of these results are doubtful; see the notes after them."], "phases": {"polar orthorhombic (Pca2₁)": {"mean_static_permittivity": {"r²SCAN+rVV10": 21.3, "r²SCAN": 22.4, "PBEsol": 22.7, "LDA": 21.1, "HSE06": 21.9}, "static_permittivity_11_22_33": {"r²SCAN+rVV10": [19.9, 21.6, 22.3], "r²SCAN": [20.8, 22.7, 23.6], "PBEsol": [21.2, 23.3, 23.6], "LDA": [19.7, 21.8, 21.9], "HSE06": [20.2, 22.0, 23.5]}, "mean_optical_permittivity": {"r²SCAN+rVV10": 4.62, "r²SCAN": 4.59, "PBEsol": 5.01, "LDA": 5.04, "HSE06": 4.31}, "e33_C_per_m2": {"r²SCAN+rVV10": -1.19, "r²SCAN": -1.31, "PBEsol": -1.19, "LDA": -1.15, "HSE06": -1.53}, "e31_C_per_m2": {"r²SCAN+rVV10": -1.66, "r²SCAN": -2.19, "PBEsol": -1.71, "LDA": -1.22, "HSE06": -2.51}, "e32_C_per_m2": {"r²SCAN+rVV10": -1.38, "r²SCAN": -1.54, "PBEsol": -1.4, "LDA": -1.24, "HSE06": -1.63}, "e15_C_per_m2": {"r²SCAN+rVV10": -0.44, "r²SCAN": -0.62, "PBEsol": -0.44, "LDA": -0.26, "HSE06": -0.69}, "e24_C_per_m2": {"r²SCAN+rVV10": 0.42, "r²SCAN": 0.33, "PBEsol": 0.45, "LDA": 0.54, "HSE06": 0.22}, "d33_pm_per_V": {"r²SCAN+rVV10": -1.4, "r²SCAN": -1.4, "PBEsol": -1.4, "LDA": -1.7, "HSE06": -2.0}, "d31_pm_per_V": {"r²SCAN+rVV10": -3.7, "r²SCAN": -6.5, "PBEsol": -4.1, "LDA": -2.0, "HSE06": -8.8}, "d32_pm_per_V": {"r²SCAN+rVV10": -2.0, "r²SCAN": -1.9, "PBEsol": -2.2, "LDA": -2.0, "HSE06": -1.7}, "d15_pm_per_V": {"r²SCAN+rVV10": -5.8, "r²SCAN": -9.8, "PBEsol": -6.4, "LDA": -3.2, "HSE06": -12.5}, "d24_pm_per_V": {"r²SCAN+rVV10": 4.6, "r²SCAN": 3.8, "PBEsol": 5.4, "LDA": 6.1, "HSE06": 2.4}, "d33f_pm_per_V": {"r²SCAN+rVV10": -3.12, "r²SCAN": -3.5, "PBEsol": -3.28, "LDA": -2.99, "HSE06": -4.21}, "C11_C22_C33_GPa": {"r²SCAN+rVV10": [343, 365, 383], "r²SCAN": [306, 359, 375], "PBEsol": [325, 348, 365], "LDA": [370, 369, 386], "HSE06": [280, 359, 370]}, "C23_C13_C12_GPa": {"r²SCAN+rVV10": [126, 105, 133], "r²SCAN": [119, 87, 117], "PBEsol": [121, 101, 127], "LDA": [133, 122, 149], "HSE06": [114, 71, 106]}, "C44_C55_C66_GPa": {"r²SCAN+rVV10": [91, 78, 113], "r²SCAN": [88, 69, 108], "PBEsol": [84, 71, 106], "LDA": [90, 81, 115], "HSE06": [88, 64, 106]}, "Hill_bulk_and_shear_moduli_GPa": {"r²SCAN+rVV10": [201, 103], "r²SCAN": [185, 98], "PBEsol": [192, 96], "LDA": [214, 104], "HSE06": [172, 96]}, "gap_eV": {"r²SCAN+rVV10": 3.89, "r²SCAN": 3.98, "PBEsol": 3.44, "LDA": 3.38, "HSE06": 5.08}, "lattice_constants_A": {"r²SCAN+rVV10": [5.257, 5.026, 5.093], "r²SCAN": [5.276, 5.039, 5.109], "PBEsol": [5.254, 5.025, 5.09], "LDA": [5.204, 4.983, 5.045], "HSE06": [5.278, 5.043, 5.111]}, "what_explains_them_in_r²SCAN+rVV10": {"volume_per_cation_site_A3": 33.64, "density_g_per_cm3": 10.061, "by_element": {"Sr": {"coordination": 6.9, "bond_A": 2.477, "bader_charge_e": 1.59, "mean_born_charge_e": 2.62, "shift_against_O_pm_per_MV_per_cm": 0.76, "shift_against_O_pm_per_percent_of_strain": -1.18}, "Hf": {"coordination": 6.5, "bond_A": 2.122, "bader_charge_e": 2.72, "mean_born_charge_e": 5.13, "shift_against_O_pm_per_MV_per_cm": 0.74, "shift_against_O_pm_per_percent_of_strain": -0.88}, "O": {"coordination": 3.3, "bond_A": 2.124, "bader_charge_e": -1.37, "mean_born_charge_e": -2.57}}, "largest_shear_stress_that_the_held_shape_leaves_GPa": 0.6, "anions'_mean_polar_shift_A": 0.273, "vacancies'_and_guest_anions'_sites": [{"what": "anion vacancy", "bonded_sites": ["Hf", "Hf", "Sr"], "nearest_dopant_A": 2.0, "nearest_vacancy_A": 5.1}, {"what": "anion vacancy", "bonded_sites": ["Hf", "Hf", "Sr"], "nearest_dopant_A": 2.0, "nearest_vacancy_A": 5.1}], "effective_polar_frequency_per_cm": 298, "ions'_part_of_the_permittivity_33": {"linear": 17.7, "between fields of ±1 MV/cm": 17.7}, "with_the_ions_clamped": {"e33_C_per_m2": 0.53, "C33_GPa": 433}, "ions'_part_of_e33_C_per_m2": {"linear": -1.72, "between strains of ±0.5%": -1.72}}}, "tetragonal (P4₂/nmc)": {"mean_static_permittivity": {"r²SCAN+rVV10": 29.3, "r²SCAN": 30.2, "PBEsol": 31.4, "LDA": 29.2, "HSE06": 29.1}, "static_permittivity's_principal_values": {"r²SCAN+rVV10": [23.9, 26.0, 38.1], "r²SCAN": [24.8, 26.9, 39.0], "PBEsol": [25.7, 27.7, 41.0], "LDA": [24.2, 26.0, 37.5], "HSE06": [24.1, 25.7, 37.6]}, "mean_optical_permittivity": {"r²SCAN+rVV10": 4.65, "r²SCAN": 4.63, "PBEsol": 5.05, "LDA": 5.08, "HSE06": 4.35}, "Hill_bulk_and_shear_moduli_GPa": {"r²SCAN+rVV10": [222, 81]}, "gap_eV": {"r²SCAN+rVV10": 4.42, "r²SCAN": 4.45, "PBEsol": 3.89, "LDA": 3.85, "HSE06": 5.64}, "lattice_constants_A": {"r²SCAN+rVV10": [5.113, 5.113, 5.1], "r²SCAN": [5.128, 5.128, 5.112], "PBEsol": [5.11, 5.11, 5.099], "LDA": [5.063, 5.063, 5.057], "HSE06": [5.127, 5.127, 5.112]}, "share_of_Hf_and_Zr_with_eight_bonds_of_those_that_vacancies_allow": {"r²SCAN+rVV10": 0.44, "r²SCAN": 0.44, "PBEsol": 0.44, "LDA": 0.44, "HSE06": 0.44}, "what_explains_them_in_r²SCAN+rVV10": {"volume_per_cation_site_A3": 33.34, "density_g_per_cm3": 10.152, "by_element": {"Sr": {"coordination": 8.0, "bond_A": 2.52, "bader_charge_e": 1.61, "mean_born_charge_e": 2.59, "shift_against_O_pm_per_MV_per_cm": 1.75}, "Hf": {"coordination": 6.7, "bond_A": 2.135, "bader_charge_e": 2.73, "mean_born_charge_e": 5.21, "shift_against_O_pm_per_MV_per_cm": 1.35}, "O": {"coordination": 3.4, "bond_A": 2.141, "bader_charge_e": -1.37, "mean_born_charge_e": -2.61}}, "largest_shear_stress_that_the_held_shape_leaves_GPa": 1.5, "anions'_mean_tetragonal_shift_along_a_b_c_A": [0.13, 0.13, 0.0], "vacancies'_and_guest_anions'_sites": [{"what": "anion vacancy", "bonded_sites": ["Hf", "Hf", "Hf", "Sr"], "nearest_dopant_A": 2.4, "nearest_vacancy_A": 4.0}, {"what": "anion vacancy", "bonded_sites": ["Hf", "Hf", "Hf", "Sr"], "nearest_dopant_A": 2.4, "nearest_vacancy_A": 4.0}], "effective_polar_frequency_per_cm": 248, "ions'_part_of_the_permittivity_33": {"linear": 33.4, "between fields of ±1 MV/cm": 32.4}}}, "monoclinic (P2₁/c)": {"mean_static_permittivity": {"r²SCAN+rVV10": 17.1, "r²SCAN": 17.4, "PBEsol": 18.0, "LDA": 17.3, "HSE06": 16.7}, "static_permittivity's_principal_values": {"r²SCAN+rVV10": [14.3, 17.8, 19.1], "r²SCAN": [14.5, 18.1, 19.6], "PBEsol": [15.0, 18.7, 20.3], "LDA": [14.4, 17.9, 19.4], "HSE06": [14.2, 17.2, 18.7]}, "mean_optical_permittivity": {"r²SCAN+rVV10": 4.47, "r²SCAN": 4.43, "PBEsol": 4.82, "LDA": 4.86, "HSE06": 4.15}, "Hill_bulk_and_shear_moduli_GPa": {"r²SCAN+rVV10": [167, 88]}, "gap_eV": {"r²SCAN+rVV10": 4.64, "r²SCAN": 4.64, "PBEsol": 4.05, "LDA": 4.02, "HSE06": 5.77}, "lattice_constants_A": {"r²SCAN+rVV10": [5.28, 5.094, 5.236], "r²SCAN": [5.315, 5.121, 5.238], "PBEsol": [5.296, 5.104, 5.228], "LDA": [5.238, 5.053, 5.189], "HSE06": [5.328, 5.138, 5.231]}, "what_explains_them_in_r²SCAN+rVV10": {"angles_deg": [90.0, 90.0, 98.6], "volume_per_cation_site_A3": 34.81, "density_g_per_cm3": 9.721, "by_element": {"Sr": {"coordination": 6.2, "bond_A": 2.453, "bader_charge_e": 1.6, "mean_born_charge_e": 2.61, "shift_against_O_pm_per_MV_per_cm": 0.61}, "Hf": {"coordination": 6.4, "bond_A": 2.115, "bader_charge_e": 2.71, "mean_born_charge_e": 5.07, "shift_against_O_pm_per_MV_per_cm": 0.52}, "O": {"coordination": 3.2, "bond_A": 2.119, "bader_charge_e": -1.36, "mean_born_charge_e": -2.54}}, "largest_shear_stress_that_the_held_shape_leaves_GPa": 2.0, "vacancies'_and_guest_anions'_sites": [{"what": "anion vacancy", "bonded_sites": ["Hf", "Hf", "Hf", "Hf"], "nearest_dopant_A": 4.5, "nearest_vacancy_A": 5.2}, {"what": "anion vacancy", "bonded_sites": ["Hf", "Hf", "Hf", "Hf"], "nearest_dopant_A": 4.5, "nearest_vacancy_A": 5.2}], "effective_polar_frequency_per_cm": 338, "ions'_part_of_the_permittivity_33": {"linear": 13.4, "between fields of ±1 MV/cm": 13.4}}}}, "changes": {"from": "HfO2 with Sr on 6.25% of the cation sites and compensating vacancies on 3.12% of the O sites, stress-free", "the polar phase's mean static permittivity": {"r²SCAN+rVV10": 0.1, "r²SCAN": 0.4, "PBEsol": 0.2, "LDA": -0.1, "HSE06": 0.6, "methods_agree_on_the_sign": "too close to tell"}, "the polar phase's e33, in C/m²": {"r²SCAN+rVV10": 0.21, "r²SCAN": -0.05, "PBEsol": 0.11, "LDA": 0.32, "HSE06": -0.3, "methods_agree_on_the_sign": "no"}, "the polar phase's d33 with its plane clamped, in pm/V": {"r²SCAN+rVV10": 0.75, "r²SCAN": -0.03, "PBEsol": 0.47, "LDA": 1.07, "HSE06": -0.87, "methods_agree_on_the_sign": "no"}, "the tetragonal phase's mean static permittivity": {"r²SCAN+rVV10": -4.3, "r²SCAN": 0.3, "PBEsol": -1.0, "LDA": -6.1, "HSE06": 0.4, "methods_agree_on_the_sign": "no", "note": "In at least one method the other case's tetragonal cell is far from its pure phase."}, "the monoclinic phase's mean static permittivity": {"r²SCAN+rVV10": -0.5, "r²SCAN": -0.7, "PBEsol": -0.6, "LDA": -1.1, "HSE06": -0.8, "methods_agree_on_the_sign": "yes"}}, "r²SCAN+rVV10_structure_of_the_polar_phase": {"cell_A": [[10.513, 0.0, 0.0], [0.0, 10.052, 0.0], [0.0, 0.0, 10.185]], "fractional_positions": {"Sr": "0.9970 0.0127 0.0045; 0.9970 0.0127 0.5045", "Hf": "0.0126 0.7580 0.7530; 0.0126 0.7580 0.2530; 0.9780 0.4910 0.9993; 0.9780 0.4910 0.4993; 0.0101 0.2688 0.7634; 0.0101 0.2688 0.2634; 0.7685 0.9867 0.7433; 0.7685 0.9867 0.2433; 0.7377 0.7625 0.9999; 0.7377 0.7625 0.4999; 0.7623 0.4900 0.7474; 0.7623 0.4900 0.2474; 0.7236 0.2522 0.9972; 0.7236 0.2522 0.4972; 0.4818 0.9837 0.0010; 0.4818 0.9837 0.5010; 0.5170 0.7574 0.7509; 0.5170 0.7574 0.2509; 0.4879 0.4947 0.9969; 0.4879 0.4947 0.4969; 0.5145 0.2542 0.7477; 0.5145 0.2542 0.2477; 0.2598 0.9814 0.7593; 0.2598 0.9814 0.2593; 0.2306 0.7533 0.0013; 0.2306 0.7533 0.5013; 0.2656 0.4924 0.7449; 0.2656 0.4924 0.2449; 0.2531 0.2613 0.9908; 0.2531 0.2613 0.4908", "O": "0.8643 0.8532 0.8718; 0.8733 0.8371 0.6292; 0.8643 0.8532 0.3718; 0.8733 0.8371 0.1292; 0.9302 0.5815 0.8209; 0.8113 0.5822 0.5661; 0.9302 0.5815 0.3209; 0.8113 0.5822 0.0661; 0.8637 0.3464 0.8763; 0.8874 0.3481 0.6231; 0.8637 0.3464 0.3763; 0.8874 0.3481 0.1231; 0.9397 0.0884 0.7621; 0.7907 0.0855 0.5592; 0.9397 0.0883 0.2621; 0.7907 0.0855 0.0592; 0.6135 0.8925 0.8771; 0.6288 0.8935 0.6261; 0.6135 0.8925 0.3771; 0.6288 0.8935 0.1261; 0.6807 0.6551 0.8191; 0.5656 0.6597 0.5702; 0.6807 0.6551 0.3191; 0.5656 0.6597 0.0702; 0.6137 0.3929 0.8711; 0.6333 0.3903 0.6233; 0.6137 0.3929 0.3711; 0.6333 0.3903 0.1233; 0.6779 0.1559 0.8153; 0.5489 0.1594 0.5672; 0.6779 0.1559 0.3153; 0.5489 0.1594 0.0672; 0.3683 0.8495 0.8797; 0.3832 0.8570 0.6295; 0.3683 0.8495 0.3797; 0.3832 0.8570 0.1295; 0.4298 0.5888 0.8174; 0.3160 0.5838 0.5686; 0.4298 0.5888 0.3174; 0.3160 0.5838 0.0686; 0.3686 0.3566 0.8653; 0.3893 0.3570 0.6186; 0.3686 0.3566 0.3653; 0.3893 0.3570 0.1186; 0.4203 0.0939 0.8305; 0.2888 0.0897 0.5824; 0.4203 0.0939 0.3305; 0.2888 0.0897 0.0824; 0.1247 0.8789 0.8752; 0.1394 0.8744 0.6353; 0.1247 0.8789 0.3752; 0.1394 0.8744 0.1353; 0.1792 0.6474 0.8265; 0.0699 0.6413 0.5811; 0.1792 0.6474 0.3265; 0.0699 0.6413 0.0812; 0.1200 0.3948 0.8834; 0.1361 0.3527 0.6283; 0.1200 0.3948 0.3834; 0.1361 0.3527 0.1283; 0.1647 0.1488 0.8446; 0.1647 0.1488 0.3446"}}, "notes_on_the_results": {"doubts": ["In every method the tetragonal cell has distorted with the cell's own period, and only 44% of the Hf and Zr that could have eight bonds keep them. That can halve its permittivity."]}, "run_times": ["one phase's search with PET-MAD, and its r²SCAN+rVV10 relaxations in our DFT code, 6 runs (94 atoms): 766 to 4,762 s each on 8 vCPUs (AMD EPYC, Intel Xeon).", "r²SCAN+rVV10 relaxations and responses to fields and strains, for 3 phases, in our DFT code (94 atoms): 3,892 s on 16 vCPUs (AMD EPYC).", "the phases relaxed again in r²SCAN, in our DFT code, with steps from PET-MAD (94 atoms): 283 s on 8 vCPUs (AMD EPYC).", "r²SCAN relaxations and responses to fields and strains, for 3 phases, in our DFT code (94 atoms): 2,163 s on 16 vCPUs (AMD EPYC).", "the phases relaxed again in PBEsol, in our DFT code, with steps from PET-MAD (94 atoms): 130 s on 8 vCPUs (AMD EPYC).", "PBEsol relaxations and responses to fields and strains, for 3 phases, in our DFT code (94 atoms): 2,908 s on 16 vCPUs (AMD EPYC 9755).", "the phases relaxed again in LDA, in our DFT code, with steps from PET-MAD (94 atoms): 177 s on 8 vCPUs (AMD EPYC).", "LDA relaxations and responses to fields and strains, for 3 phases, in our DFT code (94 atoms): 2,639 s on 16 vCPUs (Intel Xeon).", "HSE06 relaxations and responses to fields and strains, for 3 phases, in our DFT code (94 atoms): 19,847 s on 16 vCPUs (AMD EPYC)."]}